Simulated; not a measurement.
{"formula": "La4O4Se2S", "space_group": "Amm2", "property": "lattice thermal conductivity", "of": {"temperature_K": 300}, "method": {"name": "the phonons' Boltzmann equation with three-phonon, four-phonon and isotope scattering, and wave-like tunnelling between branches, on forces from r²SCAN", "program": "The DFT code, phono3py 4.13 and FourPhonon 1.3, with our own scripts for the force constants", "known_error": "In our test of r²SCAN near 300 K on 44 crystals that are bonded in three dimensions, it lay typically 13% above single crystals' measured values and 50% above polycrystals', and one in ten was off by a factor of 2."}, "notes": ["The crystal is taken as perfectly ordered, and any mixing of its elements on one kind of site, as in a solid solution, would usually lower the conductivity, and greatly if their masses differ widely.", "The conductivity is a mean over directions, for the perfect lattice as it is at 0 K, whether or not that survives to this temperature.", "The force constants were fitted to the forces in 128 randomly displaced supercells, with Born charges found by perturbation theory with r²SCAN.", "The strongest bonds set the cubic forces' share, which says little of a loosely held atom.", "The carriers' medians are weighted by the heat that each mode carries, and that of the free path needn't be the product of the other two. These medians follow whichever modes still carry the heat, so more scattering can raise them.", "The carriers' speed along a direction is only its part that way, and the figures that name no direction are of the mean.", "Branches are counted from the lowest at each wavevector.", "The phonons' mesh has 910 wavevectors, and a listed mode's share of the heat is that of all its equivalent wavevectors together. The modes nearest Γ also stand for the longer waves that the mesh misses, so their shares, and those of the lowest frequencies, depend on the mesh.", "Tunnelling between branches is in the conductivity, and is left out of the shares of the heat and of the medians.", "An element's sites are numbered in the order in which the structure lists them.", "Wavevectors q are in the reciprocal axes of the conventional cell.", "The remaining notes are on the crystal's structure and ground state.", "The gap in r²SCAN is typically 20 to 30% too narrow, by our tests."], "values": {"conductivity_W_per_m_K": 4.0, "conductivity_by_axis_W_per_m_K": {"a": 4.0, "b": 5.6, "c": 2.2}, "isotopically_pure_conductivity_W_per_m_K": 4.0, "conductivity_in_100_nm_grains_W_per_m_K": 3.0, "conductivity_by_axis_within_one_100_nm_grain_W_per_m_K": {"a": 3.2, "b": 4.5, "c": 1.4}, "frequency_below_which_heat_is_carried_in_100_nm_grains_cm-1": {"50%": 76, "90%": 336}, "percent_of_heat_by_the_lowest_three_branches_in_100_nm_grains": 46, "lattice_thermal_diffusivity_mm2_per_s": 2.2, "isochoric_heat_capacity_MJ_per_m3_K": 1.79, "heat_carriers": {"median_free_path_nm": 14, "median_speed_km_per_s": 2.2, "median_lifetime_ps": 7.8, "percent_of_heat_capacity_that_carries_half_the_heat": 2.6}, "heat_carriers_along_the_best_direction": {"median_speed_km_per_s": 1.7, "median_lifetime_ps": 6.3, "percent_of_heat_capacity_that_carries_half_the_heat": 3.1}, "heat_carriers_along_the_worst_direction": {"median_speed_km_per_s": 1.7, "median_lifetime_ps": 22, "percent_of_heat_capacity_that_carries_half_the_heat": 0.22}, "frequency_below_which_heat_is_carried_cm-1": {"50%": 59, "90%": 313}, "percent_of_heat_by_frequency_cm-1": {"0 to 50": 44, "50 to 100": 29, "100 to 150": 11, "150 to 200": 4, "200 to 250": 0, "250 to 300": 1, "300 to 350": 5, "350 to 400": 3, "over 400": 3}, "percent_of_heat_by_branch": {"1": 18, "2": 22, "3": 17, "4": 9, "5": 3, "6": 4, "7 to 33": 26}, "modes_that_carry_the_most_heat": [{"branch": 3, "at": "q = (0, 0, 1/5)", "equivalent_wavevectors": 2, "frequency_cm-1": 23, "speed_km_per_s": 4.4, "lifetime_ps": 91, "percent_of_heat": 3.1}, {"branch": 3, "at": "q = (0, 1/13, 0)", "equivalent_wavevectors": 2, "frequency_cm-1": 34, "speed_km_per_s": 5.2, "lifetime_ps": 37, "percent_of_heat": 2.4}, {"branch": 2, "at": "q = (0, 1/13, 1/5)", "equivalent_wavevectors": 4, "frequency_cm-1": 21, "speed_km_per_s": 2.6, "lifetime_ps": 76, "percent_of_heat": 1.8}, {"branch": 2, "at": "q = (1/7, 0, 0)", "equivalent_wavevectors": 2, "frequency_cm-1": 15, "speed_km_per_s": 2.6, "lifetime_ps": 130, "percent_of_heat": 1.8}, {"branch": 1, "at": "q = (1/7, 1/13, 1/5)", "equivalent_wavevectors": 8, "frequency_cm-1": 24, "speed_km_per_s": 2.4, "lifetime_ps": 47, "percent_of_heat": 1.7}, {"branch": 2, "at": "q = (1/7, 1/13, 2/5)", "equivalent_wavevectors": 8, "frequency_cm-1": 33, "speed_km_per_s": 2.4, "lifetime_ps": 49, "percent_of_heat": 1.4}, {"branch": 1, "at": "q = (1/7, 0, 1/5)", "equivalent_wavevectors": 4, "frequency_cm-1": 19, "speed_km_per_s": 2.5, "lifetime_ps": 62, "percent_of_heat": 1.2}, {"branch": 1, "at": "q = (0, 1/13, 0)", "equivalent_wavevectors": 2, "frequency_cm-1": 17, "speed_km_per_s": 2.5, "lifetime_ps": 86, "percent_of_heat": 1.2}], "heat_capacity_weighted_anharmonic_linewidth_percent_of_frequency": 2.1, "cubic_forces_at_classical_thermal_displacements_percent_of_harmonic": 15, "four_phonon_percent_of_heat_carrying_phonons_scattering": 6, "tunnelling_percent_of_conductivity": 6}, "structure": {"cell": {"a": 8.497, "b": 4.082, "c": 13.141}, "sites": [["La", "2a", 0, 0, 0], ["La", "2b", 0.5, 0, 0.0249], ["La", "4c", 0.2326, 0, 0.6913], ["O", "2a", 0, 0, 0.5889], ["O", "2b", 0.5, 0, 0.6232], ["O", "4c", 0.2415, 0, 0.0948], ["Se", "4c", 0.3543, 0, 0.3633], ["S", "2a", 0, 0, 0.3149]], "relaxed_in": "r²SCAN", "starting_structure": "a calculated one, made by putting other elements into a structure from the Materials Project or the Crystallography Open Database and relaxing it with the learned potential PET-OMat"}, "ground_state": {"method": "r²SCAN", "program": "dft", "energy_above_hull_meV_per_atom": 2, "magnetic_order": "none"}, "notes_on_the_results": {"notes": ["The conductivity would be 7% higher without four-phonon scattering, and 3% lower in the relaxation-time approximation.", "Our own correction for the longest sound waves, which phono3py's mesh samples poorly, gives 9% of the conductivity.", "The grains' walls are taken to scatter every phonon. The conductivity in grains includes 0.23 W/(m K) of tunnelling, which was calculated again with the walls' scattering added to the modes' widths. The values by axis within one grain include tunnelling.", "Tunnelling isn't calculated again for the mean values without four-phonon scattering and with one isotope of each element, but is held at 0.23 W/(m K).", "By the fitted force constants, the lowest optical mode at Γ is 47 cm⁻¹, moving the atoms mostly along a, with 67% of its kinetic energy on Se and 21% on La (11% on La1); and the lowest mode of the waves that double the cell, at the zone-boundary point q = (0, 0, 1), is 33 cm⁻¹, moving the atoms mostly along a, with 72% of its kinetic energy on La (35% on La3 and 26% on La1) and 18% on Se. Under 40 cm⁻¹ the fit can be off by tens of cm⁻¹, and can hide a weak instability. A mode can be low because its atoms are heavy, so these shares needn't show which atom is held most loosely.", "A separate calculation of its harmonic spectrum, by frozen waves, found no imaginary mode at its own wavevectors."]}, "run_times": {"this_property": ["Drawing of randomly displaced supercells: 2 s on 4 vCPUs (AMD EPYC).", "r²SCAN single point, 110 runs: from 11 s (33 atoms, 4 k-points) to 37 s (55 atoms, 4 k-points) on 4 vCPUs (AMD EPYC), summing to 43 min.", "r²SCAN single point, 22 runs: from 10 s (44 atoms, 2×2×2 k-mesh) to 18 s (55 atoms, 2×2×2 k-mesh) on 16 vCPUs (AMD EPYC), summing to 4.8 min.", "r²SCAN DFPT permittivity and Born charges with their ground state (11 atoms, 80 k-points, further k-points of its own for the field's response): 85 s on 4 vCPUs (AMD EPYC 9R45).", "phono3py and FourPhonon, phonon Boltzmann transport with three-phonon scattering and randomly sampled four-phonon processes, after a fit of force constants to given forces (11 atoms, 910 three-phonon q-points): 3.3 min on 16 vCPUs (AMD EPYC).", "Together these used 5.1 vCPU-hours."]}}